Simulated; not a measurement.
{"formula": "AgMn2S4", "space_group": "P2/m", "property": "magnetic ground state among collinear orders", "method": {"name": "r²SCAN", "program": "dft", "known_error": "On metals of V to Ni other than oxides and halides in our tests, it told rightly whether a magnet has a net moment or is an antiferromagnet in 82 of 96, made strong magnets' net moments 14% too large on average, and gave moments to 13 of 22 that have no magnetic order. Its competing phases and elements may have used any of our builds. Put on one zero, their energies agreed within 0.13 meV per atom in nine of ten, but about one magnetic run in fifty ended in another state."}, "notes": ["The moments are spins alone, and a site's is that within a sphere whose radius is about 0.4 of its atom's shortest bond.", "A label such as Mn1 counts that element's sites, in the structure's order.", "The polarisation is averaged over about 0.1 eV.", "Without a U, r²SCAN can turn an insulating sulfide or selenide with moments into a metal, as r²SCAN did GaV₄S₈ in our tests, though most such metals had no gap in HSE06 either.", "r²SCAN can give a metal moments that are too large, or that the real one lacks, and can choose the wrong order."], "caution": "Some of these results are doubtful; see the notes after them.", "values": {"magnetic_order": "ferromagnetic", "kind_of_order_is_decided_in_this_method": true, "net_moment_μB_per_formula_unit": 7.0, "magnetisation_T": 0.61, "site_moments_μB": {"Ag": -0.06, "Mn1": 3.22, "Mn2": 3.77, "S1": -0.1, "S2": -0.11}, "spin_polarisation_at_fermi_level_percent": 100, "whole_band_gap_of_the_insulating_spin_eV": 0.96, "list_of_orders": [{"order": "parallel spins", "energy_meV_per_magnetic_atom": 0}, {"order": "spins opposed in none of the Mn1–Mn1 pairs at 3.46 Å, none of the Mn1–Mn2 pairs at 3.49 Å and all of the Mn1–Mn1 pairs at 6.62 Å", "energy_meV_per_magnetic_atom": 21}, {"order": "spins opposed in all of the Mn1–Mn1 pairs at 3.46 Å, half of the Mn1–Mn2 pairs at 3.49 Å and all of the Mn1–Mn1 pairs at 6.62 Å", "energy_meV_per_magnetic_atom": 24}]}, "structure": {"cell": {"a": 6.068, "b": 3.459, "c": 6.624, "beta": 105.03}, "sites": [["Ag", "1b", 0, 0.5, 0], ["Mn", "1c", 0, 0, 0.5], ["Mn", "1h", 0.5, 0.5, 0.5], ["S", "2m", 0.2666, 0, 0.2928], ["S", "2n", 0.2127, 0.5, 0.7084]], "relaxed_in": "r²SCAN", "starting_structure": "a calculated one from the Alexandria database"}, "ground_state": {"method": "r²SCAN", "program": "dft", "energy_above_hull_meV_per_atom": 17}, "notes_on_the_results": {"notes": ["By their coarse meshes of k-points, the list's energies can be several meV off.", "The crystal lies 17 meV per atom above another structure of this formula, one built by analogy with a form of AgCr₂S₄, in space group Fd-3m.", "This is the lowest state found from 35 collinear starts. The list's distances and energies, per Mn, are from rougher runs with fewer k-points, on one structure close to the final one. With the two compared states relaxed and with the full k-points, the best other state (spins opposed in none of the Mn1–Mn1 pairs at 3.46 Å, all of Mn1–Mn2 at 3.49 Å and none of Mn1–Mn1 at 6.62 Å) lies 20 meV per Mn higher. The list leaves out further states, from +25 up.", "Parallel spins gain 46 meV per Mn by a distortion that changes the crystal's symmetry, to which an opposed order led, and the comparison allows for that.", "It is a half-metal, with its gap in the minority spin."]}}